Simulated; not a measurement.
{"formula": "Ti4RhCu", "space_group": "P4/mmm", "property": "plasma frequency and Fermi velocity", "method": {"name": "r²SCAN", "program": "The DFT code and BoltzTraP2 26.3.1", "known_error": "In our tests on 28 metals, its plasma frequencies missed the measured ones by 13% in the median and were mostly too high, most of all in the magnets Fe and FeSn, at 1.7 and 2.6 times the measured."}, "notes": ["BoltzTraP2 interpolated the bands from 540 irreducible k-points. The sums over the Fermi surface are at 300 K, without spin–orbit coupling. The plasma frequency is Drude's, unscreened. All electrons are taken to have one mean free path λ, which isn't calculated. Correlations that make electrons heavier are left out."], "values": {"plasma_frequency_eV": 3.35, "rms_fermi_velocity_1e5_m_per_s": 3.79, "resistivity_times_mean_free_path_1e-16_ohm_m2": 16.9, "lowest_plasma_frequency_eV": 2.18, "highest_plasma_frequency_eV": 3.81, "resistivity_times_mean_free_path_along_best_axis_1e-16_ohm_m2": 12.9, "resistivity_times_mean_free_path_along_worst_axis_1e-16_ohm_m2": 44.1}, "structure": {"cell": {"a": 3.01, "c": 10.127}, "sites": [["Ti", "2g", 0, 0, 0.3368], ["Ti", "2h", 0.5, 0.5, 0.1587], ["Rh", "1a", 0, 0, 0], ["Cu", "1d", 0.5, 0.5, 0.5]], "relaxed_in": "r²SCAN", "starting_structure": "a calculated one from the Open Quantum Materials Database"}, "ground_state": {"method": "r²SCAN", "program": "dft", "energy_above_hull_meV_per_atom": 17, "magnetic_order": "none"}, "notes_on_the_results": {"notes": ["The plasma frequency is 3.81 eV in the ab plane and 2.18 along c, with a root mean square of 3.35. On their own k-mesh, these sums have 0.46 states per eV and atom at the Fermi level.", "The resistivity times λ is 12.9 × 10⁻¹⁶ Ω m² in the ab plane and 44.1 along c, with a harmonic mean of 16.9."]}, "run_times": {"this_property": ["r²SCAN single point with band energies, 4 runs (6 atoms, 486 k-points): from 14 s (bands at 90 k-points) to 24 s (bands at 320 k-points) on 4 vCPUs, summing to 78 s.", "r²SCAN single point with band energies (6 atoms, 486 k-points, bands at 540 k-points): 11 s on 16 vCPUs (AMD EPYC).", "BoltzTraP2, band interpolation and Boltzmann transport, 3 runs (6 atoms, 6 bands): from 3 s (90 irreducible k-points) to 5 s (540 irreducible k-points) on 4 vCPUs, summing to 13 s.", "Together these used 9.0 vCPU-minutes."]}}